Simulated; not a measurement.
{"formula": "K2MgB4N4H20", "space_group": "I4_1/a", "property": "large polarons", "method": {"name": "r²SCAN, by Fröhlich's model and Feynman's solution of it, from the band masses, the Born charges and the vibrations at Γ", "program": "dft", "known_error": "In our tests on six simple semiconductors and halides, the electrons' coupling lay within 20% of the value that follows from measurements in five (listed by Devreese, arXiv:cond-mat/0004497) and was half of it in CuCl (whose measured phonon we took from memory), and holes, edges of d or f bands and compounds of Pb, Bi or Po weren't tested."}, "notes": ["The remaining notes are on the crystal's structure and ground state.", "The gap in r²SCAN is typically 20 to 30% too narrow, by our tests."], "values": {"electron_frohlich_coupling": null, "electron_polaron_binding_meV": null, "electron_polaron_mass_m_e": null, "hole_frohlich_coupling": null, "hole_polaron_binding_meV": null, "hole_polaron_mass_m_e": null, "mean_longitudinal_polar_phonon_meV": null}, "structure": {"origin_choice": 2, "cell": {"a": 9.523, "c": 13.433}, "sites": [["K", "8c", 0, 0, 0], ["Mg", "4b", 0, 0.25, 0.625], ["B", "16f", 0.0217, -0.0092, 0.7545], ["N", "16f", 0.1114, 0.1211, 0.7217], ["H", "16f", -0.0072, 0.0906, 0.316], ["H", "16f", 0.076, 0.4257, 0.1765], ["H", "16f", 0.0717, 0.3872, 0.4669], ["H", "16f", 0.095, 0.4704, 0.7822], ["H", "16f", 0.1596, 0.4557, 0.5564]], "relaxed_in": "r²SCAN", "starting_structure": "a measured one from the Crystallography Open Database"}, "ground_state": {"method": "r²SCAN", "program": "dft", "energy_above_hull_meV_per_atom": 34, "magnetic_order": "none"}, "notes_on_the_results": {"notes": ["A vibration at Γ is too near zero to tell whether the crystal would distort. It lies at 21i cm⁻¹, and its kinetic energy is 30% K, 27% N, 23% B and 20% H. The model can't be solved with that vibration. ε∞, which doesn't depend on the vibrations, is 2.37."]}, "run_times": {"this_property": ["r²SCAN DFPT Γ-point phonons, permittivity and Born charges with their ground state (62 atoms, 16 k-points, further k-points of its own for the field's response): 58 s on 16 vCPUs (AMD EPYC).", "r²SCAN single point with band energies, 2 runs (62 atoms, 16 k-points, bands at 49 k-points): 14 to 30 s each on 16 vCPUs.", "Together these used 27 vCPU-minutes."]}}